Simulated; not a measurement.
{"subject": "a clean grain boundary", "material": "Mo (bcc)", "boundary": "Σ11 (110) twist boundary", "method": "Plane-wave PAW DFT in our DFT code, at 0 K, without vibrations or spin–orbit coupling. The cell is a periodic bicrystal of 143 atoms, with two equivalent boundaries about 15 Å apart. r²SCAN relaxed its atoms (to 0.01 eV/Å, from a shaken start in place of the program's test for saddles) and its third vector, with the other two held at r²SCAN's bulk lattice. The boundary's energy is the bicrystal's excess over the perfect crystal, on the same k-points in the plane. The work of separation is the energy to part one boundary into two faces in the same repeat, so it has no plastic work and no larger reconstruction. The faces are as the cut leaves them, and may keep part of the boundary. r²SCAN relaxed the faces on a coarser mesh, and their energy is on the bicrystal's. The values in PBEsol and RPBE are single points on r²SCAN's structures, scaled evenly to each method's own bulk volume. The bicrystal's mesh has 48 k-points, a Gaussian smearing of 0.15 eV is extrapolated to none, and the smooth cutoff's middle is 450 eV in r²SCAN, 450 eV in PBEsol and 450 eV in RPBE. The search for lower electronic states was on for these energies.", "search": "Potentials only proposed the structures. 1,308 trials, many with annealing, varied the grains' slide and the boundary's number of atoms, in one coincidence cell alone. Most ran on the learned potential NEP89, and the learned potential PET-MAD ranked the best. The first two searches, which were independent, ended on the same energy. r²SCAN relaxed 2 candidates, and this is the lowest that ended soundly, or the simplest within 0.003 J/m² plus 0.7% of it. The cut is the weakest that the potential found among 110 flat and wavy ones.", "lab_check": "This sort missed its lab check, of clean boundaries in metals. The median of three of our higher-energy boundaries stood for a polycrystal. The energies were measured hot, and ours are at 0 K. Works of separation are unchecked.", "our_tests": "These are of samples from all our crystals. Of 62 boundaries searched again, about three times as long and from other seeds, 4 fell by 3 to 5% in energy and no other by over 1%. In 30, grains 1.7 times as thick changed the energy by 1.3% on average (at most 6.5%), and the excess volume by 0.03 Å (10% of its mean). Relaxing 13 again, with no symmetry and the program's own tolerances and test for saddles, left 12 within 0.5%, while one grain of the other transformed. On six, VASP's r²SCAN was within 3% of our DFT code's in the work of separation, and in the energy within 4%, or 0.003 J/m² for a twin of 0.02.", "geometry": {"disorientation_deg": 50.5, "lower_grain's_directions": {"x": "[1-13]", "y": "[3-3-2]"}, "r²SCAN_lattice_constants_A": [3.151, 3.151, 3.151], "in_series": ["twist on (110), at 50.5° (the twist angle)"]}, "boundary_energy_J_m2": {"r²SCAN": 1.109, "PBEsol": 1.064, "RPBE": 0.985}, "work_of_separation_J_m2": {"r²SCAN": 4.97, "PBEsol": 5.21, "RPBE": 4.31}, "agreement": "The methods agree on the sign of the boundary's energy, and span 11% of r²SCAN's value. The methods agree on the sign of the work of separation, and span 18% of r²SCAN's value.", "r²SCAN_form": {"about": "A bond joins atoms within 3.8 Å. An atom is disturbed if its nearest shells, of twelve or more atoms, lie, as a root mean square, over a tenth of the shortest bond from their places in either grain. A hole's radius is the distance from its middle to the nearest nucleus. Counts are for one boundary.", "excess_volume_A3_per_A2": 0.11, "repeat_in_coincidence_cells": 1, "repeat's_area_A2": 77.2, "the_boundary's_plane_is": "no mirror or glide plane", "disturbed_atoms_per_nm2": 25.9, "net_bonds_missing_per_nm2": 0.0, "bonds_cut_in_separation_per_nm2": 57.0, "shortest_distances_A": {"bicrystal": {"Mo–Mo": 2.58}, "bulk": {"Mo–Mo": 2.73}}, "roomiest_hole's_radius_A": {"bicrystal": 2.0, "bulk": 1.76}}, "r²SCAN_sites": {"about": "The 6 most disturbed of the boundary's unlike sites, and then the bulk's.", "columns": ["element", "height_over_the_boundary_A", "in_each_repeat", "bonds", "shortest_bond_A", "mean_bond_A", "voronoi_volume_A3", "bader_charge_e"], "rows": [["Mo", 1.09, 4, 14, 2.7, 2.94, 16.4, 0.04], ["Mo", 1.13, 4, 14, 2.63, 2.96, 16.4, 0.03], ["Mo", 1.17, 4, 15, 2.58, 3.04, 16.3, 0.0], ["Mo", 1.25, 4, 13, 2.58, 2.9, 15.8, -0.05], ["Mo", 1.23, 4, 14, 2.63, 2.95, 15.7, -0.04], ["Mo", 1.2, 2, 14, 2.64, 2.93, 15.6, -0.02], ["Mo", "bulk", null, 14, 2.73, 2.91, 15.6, 0.0]]}, "r²SCAN_structure": {"about": "The relaxed bicrystal, in Cartesian Å. One boundary lies at z = 14.59, and the other at about -1.", "cell": [[5.225, 0.0, 0.0], [0.0, 14.778, 0.0], [-1.923, 3.357, 29.183]], "atoms": ["Mo 5.04 7.36 0.01", "Mo 2.08 11.45 0.01", "Mo 2.74 5.99 0.06", "Mo 4.37 12.82 0.06", "Mo 0.95 2.02 0.09", "Mo 3.78 0.71 0.11", "Mo 3.35 3.32 0.11", "Mo 0.48 4.62 0.13", "Mo 1.41 14.19 0.14", "Mo 0.95 9.40 2.23", "Mo 3.34 10.74 2.23", "Mo 3.78 8.07 2.23", "Mo 0.50 12.08 2.27", "Mo 1.40 6.72 2.27", "Mo 2.87 13.44 2.31", "Mo 4.25 5.37 2.31", "Mo 0.01 14.79 2.32", "Mo 1.89 4.02 2.32", "Mo 2.38 1.36 2.33", "Mo 4.74 2.68 2.33", "Mo 4.75 10.07 4.48", "Mo 2.37 8.73 4.48", "Mo 1.90 11.40 4.49", "Mo 4.28 12.75 4.49", "Mo 0.00 7.40 4.49", "Mo 2.85 6.06 4.50", "Mo 1.43 14.10 4.52", "Mo 0.47 4.72 4.53", "Mo 3.80 0.67 4.53", "Mo 0.95 2.02 4.54", "Mo 3.32 3.37 4.54", "Mo 3.33 10.73 6.71", "Mo 0.95 9.39 6.72", "Mo 0.48 12.08 6.72", "Mo 2.85 13.43 6.73", "Mo 3.80 8.06 6.73", "Mo 0.00 14.78 6.74", "Mo 1.42 6.72 6.74", "Mo 2.37 1.35 6.75", "Mo 4.75 2.70 6.76", "Mo 4.27 5.39 6.76", "Mo 1.90 4.05 6.76", "Mo 1.90 11.41 8.93", "Mo 4.27 12.76 8.94", "Mo 1.42 14.11 8.94", "Mo -0.47 10.06 8.95", "Mo 3.80 15.46 8.96", "Mo 2.38 8.72 8.97", "Mo 0.00 7.38 8.98", "Mo 0.95 2.03 8.98", "Mo 3.33 3.37 8.99", "Mo 2.85 6.05 8.99", "Mo 0.48 4.71 9.00", "Mo 0.48 12.10 11.14", "Mo 2.84 13.42 11.14", "Mo 3.34 10.75 11.15", "Mo -0.01 14.77 11.16", "Mo 0.97 9.40 11.16", "Mo 2.35 1.34 11.16", "Mo -0.50 2.69 11.21", "Mo 3.83 8.05 11.21", "Mo 1.44 6.71 11.24", "Mo 1.89 4.04 11.25", "Mo 4.28 5.38 11.25", "Mo 3.81 15.37 13.34", "Mo -0.48 10.16 13.34", "Mo 1.88 11.45 13.36", "Mo 1.45 14.07 13.37", "Mo 4.27 12.76 13.39", "Mo 0.85 1.96 13.42", "Mo 2.48 8.79 13.42", "Mo 3.15 3.33 13.46", "Mo 0.18 7.42 13.46", "Mo 0.39 4.68 13.50", "Mo 2.93 6.07 13.51", "Mo 3.00 13.46 15.67", "Mo 0.31 12.06 15.68", "Mo 0.52 14.81 15.71", "Mo 2.78 10.72 15.71", "Mo 3.44 16.18 15.76", "Mo -0.15 9.34 15.76", "Mo 1.65 5.37 15.79", "Mo -0.74 6.68 15.81", "Mo 4.05 4.07 15.82", "Mo 1.18 2.77 15.84", "Mo 2.12 7.98 15.84", "Mo 1.65 12.76 17.92", "Mo -0.74 14.10 17.93", "Mo 4.04 11.42 17.93", "Mo 2.10 15.45 17.97", "Mo 1.21 10.08 17.97", "Mo -0.27 16.80 18.02", "Mo 3.58 8.72 18.02", "Mo 2.59 3.37 18.03", "Mo 0.71 7.37 18.03", "Mo 0.22 4.71 18.04", "Mo 3.08 6.03 18.04", "Mo 0.23 12.09 20.17", "Mo 3.08 13.43 20.17", "Mo 2.60 10.75 20.18", "Mo 0.70 14.78 20.18", "Mo 3.55 16.12 20.20", "Mo -0.25 9.41 20.20", "Mo 1.17 2.69 20.23", "Mo 2.13 8.06 20.23", "Mo -1.20 4.03 20.26", "Mo -0.72 6.72 20.26", "Mo 1.65 5.37 20.26", "Mo 1.65 12.76 22.40", "Mo -0.72 14.11 22.40", "Mo -1.20 11.42 22.40", "Mo 1.17 10.07 22.43", "Mo 2.13 15.45 22.43", "Mo -0.25 16.80 22.46", "Mo 3.55 8.73 22.46", "Mo 0.70 7.39 22.47", "Mo 2.60 3.36 22.47", "Mo 3.08 6.04 22.49", "Mo 0.23 4.70 22.49", "Mo 3.08 13.42 24.62", "Mo 0.22 12.10 24.62", "Mo 0.71 14.76 24.63", "Mo 2.59 10.76 24.63", "Mo -0.27 9.41 24.64", "Mo 3.58 16.11 24.64", "Mo 2.10 8.06 24.69", "Mo 1.21 17.47 24.69", "Mo -0.74 6.71 24.73", "Mo -1.18 4.03 24.73", "Mo 1.65 5.37 24.73", "Mo 1.18 10.16 26.82", "Mo 2.12 15.36 26.82", "Mo -0.74 14.07 26.84", "Mo -1.18 11.46 26.84", "Mo 1.65 12.76 26.87", "Mo 3.45 8.79 26.90", "Mo -0.14 16.73 26.90", "Mo 0.52 7.42 26.94", "Mo 2.78 3.33 26.95", "Mo 2.99 6.07 26.98", "Mo 0.31 4.68 26.98", "Mo 0.37 12.07 29.15", "Mo 2.91 13.46 29.15"]}, "run_times": ["search for the boundary's low forms, on the learned potential NEP89 (in LAMMPS) and the learned potential PET-MAD, 2 runs: 503 to 507 s each on 16 vCPUs (AMD EPYC).", "r²SCAN relaxation of the bulk, in our DFT code (1 atoms): 12 s on 16 vCPUs (AMD EPYC).", "r²SCAN relaxation of one form of the boundary, with single points of it and of the perfect crystal, in our DFT code, 2 runs (143 atoms): 580 to 823 s each on 32 vCPUs (AMD EPYC).", "r²SCAN single points of the bicrystal and the perfect crystal, in our DFT code (143 atoms): 1,069 s on 32 vCPUs (AMD EPYC).", "search for the weakest cut, on the learned potential PET-MAD (143 atoms): 118 s on 16 vCPUs (AMD EPYC).", "r²SCAN relaxation and single point of the cleaved cell, in our DFT code (143 atoms): 1,699 s on 32 vCPUs (AMD EPYC).", "PBEsol relaxation of the bulk, in our DFT code (1 atoms): 13 s on 16 vCPUs (AMD EPYC).", "PBEsol single points of the bicrystal and the perfect crystal, in our DFT code (143 atoms): 860 s on 32 vCPUs (Intel Xeon).", "PBEsol single point of the cleaved cell, in our DFT code (143 atoms): 543 s on 32 vCPUs (AMD EPYC).", "RPBE relaxation of the bulk, in our DFT code (1 atoms): 13 s on 16 vCPUs (AMD EPYC).", "RPBE single points of the bicrystal and the perfect crystal, in our DFT code (143 atoms): 709 s on 32 vCPUs (AMD EPYC).", "RPBE single point of the cleaved cell, in our DFT code (143 atoms): 1,207 s on 32 vCPUs (AMD EPYC)."]}